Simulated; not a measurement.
{"step": "ScI* → Sc* + I*", "face": "ScSi(010)", "about": "Part of a network of reactions for the thermal atomic layer deposition of ScSi on itself. The slab was cut from the crystal at rev-vdW-DF2's lattice (a = 3.975, b = 9.870, c = 3.658 Å), and is 7.6 Å thick, with its lowest 50% of atoms held and Sc and Si outermost. In rev-vdW-DF2 it had the lowest surface energy of 26 endings of 9 low-index faces that aren't polar, each in its smallest cell, at chemical potentials midway between those of the film's equilibria with its two neighbouring solids. In rev-vdW-DF2's tests of this slab with Cl, CO and an adatom, a finer k-mesh than the energies' moved an energy of adsorption by up to 0.01 eV (0.6%), a wider cell (where the site was the same) by 0.007 eV (0.3%), and more held layers by 0.02 eV (1.1%), where the percentages are of those energies' mean size. Its low work function can bring the program's warning of density in the vacuum, but 7.5 Å more vacuum moved the energies of HN(CH₃)₂, CH₃ and Br by at most 0.001 eV (0.1% of their binding).", "method": "Plane-wave PAW DFT in our DFT code. rev-vdW-DF2 made the structures and vibrations, from starts that learned potentials proposed, and r²SCAN+rVV10, optB88-vdW and RPBE are single points on those structures. optB88-vdW is close kin to rev-vdW-DF2, so their agreement shows little, and RPBE has no dispersion, so it binds large fragments too weakly. A star marks what is adsorbed. Each fragment is alone in its cell on a clean face, where a film that grows is crowded and rough. Energies are electronic, with no zero-point energy unless they say so. The slab is Sc32Si32, with its lowest 32 atoms held, in a cell of 1.16 nm² by 25 Å, with a dipole correction. Its k-mesh is 2×2 shifted for structures and 3×3 for energies, which are extrapolated from a Gaussian smearing of 0.2 eV. Each energy had a search for lower electronic states. rev-vdW-DF2's also tested for a magnet, and the other methods have spin only where it found one. Wavenumbers are with the slab held still, so by the reduced mass the stretch of a bond to one of its atoms is too low, by up to about half where that atom is much the lighter. Reactants and products are each at their lowest found, and apart, from runs that aren't among those timed here. Atoms count as bonded within 1.22 times the sum of their covalent radii plus 0.1 Å, and hollows of different stacking aren't told apart.", "search": "The learned potential PET-MAD began 18 scans and 40 guesses with the bonds half made, and refined the lowest, which it also tried at 24 other places. Another learned potential climbed from 32 copies of the lowest tops. DFT tried 4 of the lowest paths, and a lower one may exist. Moves between sites and conformers are taken to be faster than the step. One calculator jumped between all these structures, which is the likely cause of any warning on its trajectory's energy.", "known_errors": ["Against 15 barriers of small molecules on Ru, Rh, Ir and NiAl, derived from measurements (three are those of functionals that match molecular beams, one of them RPBE), the mean absolute error was 0.41 eV (46% of the mean size) in rev-vdW-DF2, 0.50 (55%) in r²SCAN+rVV10, 0.35 (39%) in optB88-vdW and 0.16 (18%) in RPBE. On average rev-vdW-DF2 put the 7 from the gas 0.56 eV (77%) too low, the 5 splittings on the surface 0.29 eV (31%) too low and the 3 recombinations 0.28 eV (22%) too high. In rev-vdW-DF2, 29 differences between them of over 0.2 eV (0.87 on average) were 58% off, and 86% had the right sign. So rev-vdW-DF2 missed our pass mark (0.2 eV and 25%, with differences under 50% off and 85% right in sign). RPBE met it. Trends between faces are barely tested. No measured case had a halogen, a precursor or a large ligand, or was on Mo or a silicide.", "In all 26 whole reactions that were checked against tabulated enthalpies (of metal halides, carbonyls and RuO₄), all four methods put the way from the gaseous precursor to the film too far uphill, by a mean 1.6 to 1.9 eV a molecule (47% to 57% of the mean size). Their spread doesn't show this error, and how it's shared among the steps is unknown.", "A random 162 steps were searched again on PET-MAD alone, about three times as hard and from another seed. In rev-vdW-DF2 its top was over 0.1 eV lower (about 14% of a typical barrier) in 24, and that much higher in 11. Only 10 of the lower ones were converged saddles that lead to the products, and those were at most 0.5 eV lower.", "As a test of the program alone, VASP made r²SCAN+rVV10 single points on the same structures for 1099 steps of smaller fragments without spin. Its barriers differed from our DFT code's by a mean 0.004 eV (0.6% of their mean size), and by at most 0.03."], "outcome": "The top is a saddle that was converged on DFT's forces, with a negative curvature along its mode. DFT relaxations from its two sides gave the structures before and after it. Those could stop at 0.05 eV/Å, so either may be a shelf and no true minimum.", "top_above_the_reactants_eV": {"rev-vdW-DF2": 0.59, "r²SCAN+rVV10": 0.74, "optB88-vdW": 0.58, "RPBE": 0.6, "range": "0.16 eV, 25% of their mean size (0.16 eV without RPBE)"}, "reaction_energy_eV": {"rev-vdW-DF2": 0.36, "r²SCAN+rVV10": 0.53, "optB88-vdW": 0.36, "RPBE": 0.39, "range": "0.17 eV, 41% of their mean size (0.17 eV without RPBE)", "signs": "agree"}, "rates": {"about": "By transition-state theory, at kT/h over the highest in free energy of the top and the two sides, with no tunnelling, diffusion or count of equivalent paths. Where two fragments meet, a constant is per site, and is to be multiplied by both coverages. The adsorbate's atoms vibrate harmonically on a rigid slab, with imaginary modes and those under 50 cm⁻¹ raised to that, which understates the entropy of what is loosely bound.", "°C": [200, 300, 400], "forward": {"rev-vdW-DF2_zero_point_change_to_the_top_eV": -0.01, "rev-vdW-DF2_prefactor_over_the_top_at_300_°C_per_s": "1.7e+12", "log10_rate_constant_per_s": {"rev-vdW-DF2": [6.0, 7.1, 7.8], "r²SCAN+rVV10": [4.5, 5.8, 6.8], "optB88-vdW": [6.1, 7.2, 7.9], "RPBE": [5.9, 7.0, 7.8], "range": [1.6, 1.4, 1.1], "range_without_RPBE": [1.6, 1.4, 1.1]}}, "backward": {"rev-vdW-DF2_zero_point_change_to_the_top_eV": 0.0, "rev-vdW-DF2_prefactor_over_the_top_at_300_°C_per_s": "1.2e+12", "log10_rate_constant_per_s": {"rev-vdW-DF2": [9.6, 10.1, 10.4], "r²SCAN+rVV10": [9.9, 10.3, 10.6], "optB88-vdW": [9.8, 10.2, 10.5], "RPBE": [9.8, 10.2, 10.5], "range": [0.3, 0.2, 0.2], "range_without_RPBE": [0.3, 0.2, 0.2]}}}, "in_rev-vdW-DF2": {"apart": {"ScI*": "Sc to 4 Sc and 1 Si; I to 1 Sc", "Sc*": "Sc to 4 Sc and 1 Si", "I*": "I to 2 Sc"}, "along_the_path": {"before": {"eV_against_the_top_on_the_structures_mesh": -0.57, "parting_Sc1–I2_Å": 2.84, "bonded": "Sc to 4 Sc and 1 Si; I to 1 Sc"}, "top": {"eV_against_the_top_on_the_structures_mesh": 0.0, "parting_Sc1–I2_Å": 5.54, "bonded": "Sc to 4 Sc and 1 Si; I to 1 Sc"}, "after": {"eV_against_the_top_on_the_structures_mesh": -0.23, "parting_Sc1–I2_Å": 6.03, "bonded": "Sc to 4 Sc and 1 Si; I to 2 Sc"}}, "at_the_top": {"bonds_to_the_slab_Å": {"Sc1–Si(s)": [2.57], "Sc1–Sc(s)": [3.3, 3.31, 3.31, 3.32], "I2–Sc(s)": [2.77]}, "bader_charge_e": -0.41, "bader_charges_e": {"Sc1": 0.29, "I2": -0.7}, "work_function_eV": {"clean": 2.93, "with_it": 3.69}, "d_band_centre_of_the_bonded_atoms_when_clean_eV": 1.38, "moment_of_the_cell_μB": 0.71, "largest_move_of_a_slab_atom_Å": 0.16, "wavenumbers_cm-1": "12i 21 73 88 111 203", "structure_Å": "Sc1 0.00 0.00 2.06; I2 4.92 2.40 2.90; Si(s) 0.01 0.00 -0.51; Sc(s) -0.23 2.64 0.05; Sc(s) 2.67 0.01 0.10; Sc(s) -2.64 0.01 0.07; Sc(s) 0.23 -2.63 0.07; Sc(s) 5.16 2.68 0.16"}}, "run_times": ["a search for a fragment's poses with the learned potential PET-MAD (66 atoms): 71 s on 16 vCPUs (Intel Xeon).", "a search for a step's saddles with the learned potential PET-MAD (66 atoms): 683 s on 16 vCPUs (AMD EPYC).", "rev-vdW-DF2 search for a saddle and its ends in our DFT code, with the learned potential PET-MAD choosing the steps, 2 runs (66 atoms): 1,248 to 2,670 s each on 16 vCPUs (Intel Xeon).", "rev-vdW-DF2 relaxation of a slab in our DFT code (64 atoms): 66 s on 16 vCPUs (Intel Xeon).", "rev-vdW-DF2 single point on a slab in our DFT code, with a search for lower electronic states, 3 runs (64 to 66 atoms): 26 to 299 s each on 16 vCPUs (AMD EPYC, Intel Xeon).", "r²SCAN+rVV10 single point on a slab in our DFT code, with a search for lower electronic states, 2 runs (64 to 66 atoms): 99 to 1,363 s each on 16 vCPUs (AMD EPYC).", "optB88-vdW single point on a slab in our DFT code, with a search for lower electronic states, 2 runs (64 to 66 atoms): 34 to 614 s each on 16 vCPUs (AMD EPYC).", "RPBE single point on a slab in our DFT code, with a search for lower electronic states, 2 runs (64 to 66 atoms): 48 to 566 s each on 16 vCPUs (AMD EPYC, Intel Xeon).", "searches for saddles and their ends with a learned potential, and not DFT (66 atoms): 16 s on one shared H100.", "rev-vdW-DF2 force constants of an adsorbate by finite differences in our DFT code (66 atoms): 390 s on 16 vCPUs (AMD EPYC)."]}